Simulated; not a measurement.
{"formula": "Y6CP2Se3", "space_group": "C2/m", "property": "Bader charges", "method": {"name": "r²SCAN, with Bader's analysis of the density", "program": "our DFT code", "known_error": "In our tests on over 100 crystals, our DFT code's and VASP's mean charges of an element differed by 0.01 e in the median, and by about 0.3 e at most, in perchlorates, where our DFT code's match a calculation with all the electrons."}, "notes": ["A Bader charge is not an oxidation state: in a salt it's usually smaller, and in an alloy it also counts how the atoms share the space.", "Our own script averages the atoms' charges, and gives any maximum of the density on a bond between two like atoms of a non-metal or metalloid to those atoms.", "Electrons between the atoms, as in an electride, count as an atom's unless the density has a maximum there."], "values": {"mean_charges_e": {"Y": 1.8, "C": -2.37, "P": -2.0, "Se": -1.48}, "mean_basin_volumes_Å3": {"Y": 15.3, "C": 22.9, "P": 29.9, "Se": 31.6}}, "structure": {"cell": {"a": 17.482, "b": 3.939, "c": 8.072, "beta": 104.48}, "sites": [["Y", "4i", 0.1486, 0, 0.0839], ["Y", "4i", 0.1691, 0, 0.5736], ["Y", "4i", 0.4983, 0, 0.7864], ["C", "2a", 0, 0, 0], ["P", "4i", 0.3343, 0, 0.6681], ["Se", "2c", 0, 0, 0.5], ["Se", "4i", 0.3304, 0, 0.1639]], "relaxed_in": "r²SCAN", "starting_structure": "a calculated one from the Alexandria database"}, "ground_state": {"method": "r²SCAN", "program": "our DFT code", "energy_above_hull_meV_per_atom": 7, "magnetic_order": "none"}, "run_times": {"this_property": ["Our DFT code, r²SCAN single point with Bader charges (12 atoms, 405 k-points): 17 s on 16 vCPUs (AMD EPYC)."]}}